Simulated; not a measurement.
{"formula": "Ti45Se16", "space_group": "C2/m", "property": "magnetic moments under pressure", "method": {"name": "r²SCAN, from cells of slightly less and more volume with the shape and atoms relaxed, at 0 K", "program": "dft", "known_error": "In our tests of r²SCAN on three strongly magnetic metals, the net moment's fall with pressure was within 12% of the measured one in two of them, but three times too small in YFe₂, and in 29 crystals whose d ln m/d ln V was 1 or more, another meta-GGA found no magnetic order in half, and typically differed by a factor of two in the rest."}, "notes": ["The remaining notes are on the crystal's structure and ground state.", "r²SCAN can give a metal moments that are too large, or that the real one lacks, and can choose the wrong order."], "caution": "Some of these results are doubtful; see the notes after them.", "values": {"log_moment_slope_with_log_volume": 6.83, "hydrostatic_bulk_modulus_GPa": 128}, "structure": {"cell": {"a": 35.448, "b": 3.451, "c": 16.431, "beta": 91.44}, "sites": [["Ti", "2a", 0, 0, 0], ["Ti", "4i", 0.0068, 0, 0.7043], ["Ti", "4i", 0.0375, 0, 0.5444], ["Ti", "4i", 0.0869, 0, 0.9487], ["Ti", "4i", 0.088, 0, 0.3728], ["Ti", "4i", 0.1031, 0, 0.1628], ["Ti", "4i", 0.1339, 0, 0.5646], ["Ti", "4i", 0.1796, 0, 0.2942], ["Ti", "4i", 0.1865, 0, 0.7507], ["Ti", "4i", 0.2166, 0, 0.4805], ["Ti", "4i", 0.2201, 0, 0.0142], ["Ti", "4i", 0.2642, 0, 0.6377], ["Ti", "4i", 0.2722, 0, 0.8434], ["Ti", "4i", 0.2899, 0, 0.1163], ["Ti", "4i", 0.2997, 0, 0.4021], ["Ti", "4i", 0.3432, 0, 0.5695], ["Ti", "4i", 0.3564, 0, 0.9707], ["Ti", "4i", 0.3783, 0, 0.1689], ["Ti", "4i", 0.4325, 0, 0.3341], ["Ti", "4i", 0.4404, 0, 0.9415], ["Ti", "4i", 0.4476, 0, 0.7479], ["Ti", "4i", 0.4713, 0, 0.1311], ["Ti", "4i", 0.4794, 0, 0.5909], ["Se", "4i", 0.027, 0, 0.1497], ["Se", "4i", 0.0702, 0, 0.7891], ["Se", "4i", 0.1594, 0, 0.9141], ["Se", "4i", 0.1736, 0, 0.135], ["Se", "4i", 0.2585, 0, 0.2591], ["Se", "4i", 0.3605, 0, 0.3173], ["Se", "4i", 0.3755, 0, 0.7186], ["Se", "4i", 0.4125, 0, 0.5045]], "relaxed_in": "r²SCAN", "starting_structure": "a calculated one from the Materials Project"}, "ground_state": {"method": "r²SCAN", "program": "dft", "energy_above_hull_meV_per_atom": 0, "magnetic_order": "antiferromagnetic"}, "notes_on_the_results": {"notes": ["Those differ slightly, which adds to the error of any difference between the runs, and can by itself fail a check.", "With 2% less and more volume (steps of 0.02 in ln V), and the shape and atoms relaxed, in the same magnetic order, the pressure changes by +2.68 and −2.44 GPa, which is a bulk modulus of 128 GPa. Each 1% of volume changes a by 0.31%, b by 0.37% and c by 0.32%, and the angles too.", "The integral of the spin density's size, which is 0.20 μB per atom, changes by −12.40% when squeezed and by +14.91% when stretched, so d ln m/d ln V is 6.83."]}, "run_times": {"this_property": ["r²SCAN relaxation in a fixed cell, 6 runs (61 atoms, 135 k-points, spin-polarised): from 11 min (3 steps) to 21 min (5 steps) on 32 vCPUs (AMD EPYC), summing to 1.7 h.", "r²SCAN relaxation in a fixed cell (61 atoms, 135 k-points, spin-polarised, 3 steps): 4.8 h on 16 vCPUs (AMD EPYC).", "Together these used 131 vCPU-hours."]}}